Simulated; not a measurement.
{"title": "Selective deposition: a molecule's loss from a full layer of SiMe₂(nBu)(NMe₂) [butyl(dimethylamino)dimethylsilane] on bare Ru(0001), by H₂ [hydrogen]", "notation": "A star marks what is bound to the surface. Where an atom or a bond is called the face's, it may be the layer's.", "scope": "Only a few sorts of loss were searched, and “the by-product” is whatever leaves the layer. The co-reactant has to react within the layer. Any that splits elsewhere on the metal and diffuses in is left out. No other isomer of what leaves was searched.", "series": [{"series": "Selective deposition: a molecule's loss from a layer of SiMe₂(nBu)(NMe₂) [butyl(dimethylamino)dimethylsilane] on each surface, by H₂ [hydrogen]", "what_changes": "the surface"}, {"series": "Selective deposition: a molecule's loss from a layer of each inhibitor on bare Ru(0001), by H₂ [hydrogen]", "what_changes": "the inhibitor"}, {"series": "Selective deposition: a molecule's loss from a layer of SiMe₂(nBu)(NMe₂) [butyl(dimethylamino)dimethylsilane] on bare Ru(0001), by each co-reactant", "what_changes": "the co-reactant"}], "method": {"slab": "The slab was cut from the bulk crystal, with 4 atomic layers. The lowest 2 are held at the bulk's places. Its pattern was then repeated in a wider cell. It carries a layer of SiC₈H₂₀N from SiMe₂(nBu)(NMe₂), held by C–Ru and N–Ru bonds (SiMe₂(nBu)(NMe₂) → SiC₈H₂₀N* + ½ H₂), with 3 in the cell, or 1.9 per nm². Learned potentials proposed that packing, and it's full by our own criterion. For each sort of loss up to three molecules were tried, from the half that the potential finds better held (or the nearest pairs, for a disulfide), and the easiest is given. A weaker one may go sooner, and the last ones later. For this record DFT relaxed all but the 50 held atoms of the slab's 190 (Ru₁₀₀Si₃C₂₄H₆₀N₃), in a periodic cell of 13.49 by 13.49 Å at 120° (1.57 nm²) that is 30 Å high.", "dft": "Plane-wave PAW DFT, with a cutoff of 510 eV (around which the plane waves fade out), a 2×2 mesh of k-points shifted from Γ by 0.5 and 0.5 of a step, Gaussian smearing of 0.2 eV and a dipole correction. Each gas is one molecule in a box, at the same cutoff. Structures were converged on r²SCAN+rVV10's own forces, to 0.03 eV/Å unless a doubt says otherwise, by our optimiser, in which a learned potential only chooses the next point. Each energy is then a single point with a search for lower electronic states, magnetic ones included. The values in optB88-vdW, rev-vdW-DF2 and RPBE are such single points on r²SCAN+rVV10's structures, and not those methods' own minima or saddles. RPBE has no dispersion term, so can put a state that dispersion binds, as it does a large adsorbed molecule, far too high.", "search_for_poses": "The bound state is the lowest unreacted one that the searches for reactions met, so only places near the reacting sites were tried.", "search_for_reactions": "The sorts of reaction were chosen by rule, from the molecule's groups and the face's sites. Each was searched with the potential PET-MAD (PET-MAD-S 1.6, learned from r²SCAN without spin), with D3(BJ) added, from many docked starts at a few sites of each kind, by climbing from half-made bonds and by driving them. DFT followed the likeliest paths of the likeliest sorts, going by their tops and by how firmly their products are held. A product is its own path's, and a lower one may lie at another site. A saddle has a negative curvature in DFT, and was followed down on both sides. No barrier was searched for between the gas, the bound state and a path's own start. A lower path, or another reaction altogether, may exist.", "warnings": "The optimiser's points go through the program's interface for dynamics, which can warn of a trajectory's energy whenever the search jumps to an unrelated structure. A real change of electronic state at a given structure shows against its single point, and is then listed as a doubt.", "states": "All of these are r²SCAN+rVV10's, unless a key names another method. An atom's number is its place in the cell, and a bonded neighbour is any atom within about 1.3 times the sum of the covalent radii, which at a saddle can be a mere contact. Energies count from the surface before the step, with any arriving gas far away. An imaginary wavenumber is from DFT's curvature along a direction that the optimiser's model gave, so its size is a lower limit. Where a molecule has no bound empty level, its LUMO is a state of its box. The dipole is the whole cell's, and is positive where its positive end is on top. Lists of vibrations hold the other atoms still, and so can give a smaller imaginary one. Positions are those of the molecule and the atoms that hold it, with the vacuum along +z."}, "known_errors": ["This method's transition states missed our check against measurements: r²SCAN+rVV10 put 18 of 19, mostly of small molecules on silicon and metals, lower against the gas than experiments do, and was off by 0.38 eV on average (76% of their mean size, or 3.7 decades in a rate at 250 °C), and rev-vdW-DF2 by 0.30 eV (59%). A second check judged r²SCAN+rVV10's mean errors by pass marks that we fixed beforehand. Its measurements are mostly of small molecules, and its desorptions mostly of weakly bound ones, near 200 K. The 55 free-energy barriers to desorption from metals were 22% off, mostly too high, which passes, but is no better than guessing one value for all (rev-vdW-DF2 was 30% off, mostly too low, and misses). Without Au and Ag r²SCAN+rVV10's error is 32%, which would miss. The 31 on bare oxides and graphite were 18% off, which passes (rev-vdW-DF2 was 29% off, and misses). The 20 prefactors of desorption were 1.5 decades off, mostly too high, which only just passes, but is no better than guessing one value for all. The 16 free-energy barriers to a first reaction on metals were 26% off, mostly too low, which misses (rev-vdW-DF2 was 26% off, mostly too low, and misses). The 14 free-energy barriers to a layer's decomposition on metals were 51% off, mostly too high, which misses, and is no better than guessing one value for all (rev-vdW-DF2 was 50% off, and misses). The worst was four times too high, in a perfect layer that left its fragments no free site, and 3 more layers gave no value. The 10 chances that a precursor reacts at a collision were 4.2 decades off, too high in 8, which misses, and is no better than guessing one value for all (rev-vdW-DF2 was 4.0 decades off, too high in 8, and misses). About half of those references are our estimates from the dose that saturates a face, whereas the calculation is for its best site. The 12 chances that H₂ or CH₄ reacts at a collision with a metal were 1.6 decades off, too high in 12, which passes (rev-vdW-DF2 was 1.0 decades off, too high in 10, and passes). The 43 full layers' densities were 27% off, which misses. On metals the outcome was right for 42 of 43 molecules that react on heating, and 18 of 27 that leave whole, which misses. Another 5 of its slowest cases hadn't ended. No rate was checked for a precursor of Mo, Ru or Hf, on a native oxide, or for any precursor on a layer.", "Outside the rates, energies are electronic ones, extrapolated to no smearing, with no zero-point, thermal or entropy terms and no spin–orbit coupling. They hold for this slab and coverage, and the slab's size wasn't varied for this case.", "The layer is one small, perfect patch, and its neighbours' rearranging adds noise to every energy. A molecule beside a gap, a step or an earlier loss may go much sooner. One that has made further bonds to the face or to its neighbours, which this layer leaves out, may go much later.", "These are calculated steps on ideal slabs, and no forecast of whether or where a film grows, even where the methods agree. A rule that we built on such steps called 22 of 50 published cases of selective deposition rightly (44%), where always saying “no selectivity” gets 25."], "doubts": ["Some of these results are doubtful; see the notes after them."], "reactions": [{"sort": "the group's replacement by the co-reactant", "equation": "C₈H₂₀NSi* + H₂ → SiMe₂(nBu)(NMe₂) + H*", "reacting_bonds": {"where_the_path's_search_began": "at a Ru atom bonded to nine Ru, for the first molecule that was tried", "bonds_to_form": ["H192–C166"], "bonds_to_break": ["H191–H192"], "pairs_that_the_search_drew_together": ["H191–Ru79"], "bonds_free_to_break_or_stay": ["C166–Ru95", "C166–Ru99", "C166–Ru100", "N183–Ru94"]}, "outcome": "One saddle was found on the path.", "doubts": ["Some of these results are doubtful; see the notes after them."], "values": [{"quantity": "energy of the highest saddle, from the reactants apart", "eV": {"r²SCAN+rVV10": -0.18, "optB88-vdW": 0.05, "rev-vdW-DF2": -0.01, "RPBE": 0.27}, "agreement": "The slab's 3 methods with dispersion disagree on the sign, and span 0.23 eV, or 128% of r²SCAN+rVV10's value. RPBE, without dispersion, has the opposite sign to r²SCAN+rVV10."}, {"quantity": "largest rise to a saddle on the path itself", "definition": "The energy of the saddle less that of the path's start.", "eV": {"r²SCAN+rVV10": 0.47, "optB88-vdW": 0.46, "rev-vdW-DF2": 0.43, "RPBE": 0.41}, "agreement": "The slab's 3 methods with dispersion span 0.04 eV, or 9% of r²SCAN+rVV10's value."}, {"quantity": "reaction energy with all the products on the surface, from the reactants apart", "eV": {"r²SCAN+rVV10": -0.57, "optB88-vdW": -0.53, "rev-vdW-DF2": -0.45, "RPBE": -0.49}, "agreement": "The slab's 3 methods with dispersion agree on the sign, and span 0.12 eV, or 21% of r²SCAN+rVV10's value. RPBE, without dispersion, has the same sign as r²SCAN+rVV10."}, {"quantity": "reaction energy with the by-product in the gas, from the reactants apart", "eV": {"r²SCAN+rVV10": 0.81, "optB88-vdW": 0.85, "rev-vdW-DF2": 0.65, "RPBE": -1.83}, "agreement": "The slab's 3 methods with dispersion agree on the sign, and span 0.20 eV, or 25% of r²SCAN+rVV10's value. RPBE, without dispersion, has the opposite sign to r²SCAN+rVV10."}, {"quantity": "desorption energy of the by-product, which includes the surface's relaxation afterwards, with no barrier searched for"}], "states": [{"state": "the path's start", "is": "a minimum", "energy_eV": -0.65, "lengths_Å": {"H192–C166": 2.18, "H191–H192": 2.64, "H191–Ru79": 1.86, "C166–Ru95": 3.4, "C166–Ru99": 2.18, "C166–Ru100": 3.49, "N183–Ru94": 2.33}, "bonded_neighbours_Å": {"Ru79": "H192 1.77, H191 1.86, 9 Ru at 2.56 to 2.82", "Ru94": "N183 2.33, 9 Ru at 2.63 to 2.76", "Ru95": "9 Ru at 2.55 to 2.76", "Ru99": "H192 1.86, C166 2.18, 9 Ru at 2.64 to 2.82", "Ru100": "H192 1.82, 9 Ru at 2.55 to 2.82", "C166": "H167 1.10, H168 1.10, Si161 1.82, Ru99 2.18", "N183": "C182 1.47, C184 1.48, Si161 1.82, Ru94 2.33", "H191": "Ru79 1.86, Ru84 1.89, Ru80 1.93", "H192": "Ru79 1.77, Ru100 1.82, Ru99 1.86"}, "bader_charges_e": {"Ru79": 0.09, "Ru94": 0.1, "Ru95": -0.05, "Ru99": 0.18, "Ru100": 0.03, "C166": -1.03, "N183": -1.39, "H191": -0.29, "H192": -0.23, "sum over the atoms from the gas": -0.52}, "work_function_eV": 3.14, "dipole_e_Å": 1.76, "other_bonds_since_the_reactants": "Ru79–H192, Ru80–H191, Ru84–H191, Ru99–H192 and Ru100–H192 formed, and Ru95–H167 parted"}, {"state": "the saddle", "is": "a saddle", "energy_eV": -0.18, "lengths_Å": {"H192–C166": 1.43, "H191–H192": 2.95, "H191–Ru79": 1.87, "C166–Ru95": 3.48, "C166–Ru99": 2.32, "C166–Ru100": 3.32, "N183–Ru94": 2.31}, "angles_deg": {"H191–H192–C166": 133, "Ru95–C166–H192": 73, "Ru99–C166–H192": 47, "Ru100–C166–H192": 35}, "imaginary_wavenumber_per_cm": 856, "bonded_neighbours_Å": {"Ru79": "H191 1.87, 9 Ru at 2.56 to 2.75", "Ru94": "N183 2.31, 9 Ru at 2.63 to 2.76", "Ru95": "9 Ru at 2.54 to 2.76", "Ru99": "H192 1.71, C166 2.32, 9 Ru at 2.63 to 2.75", "Ru100": "9 Ru at 2.55 to 2.75", "C166": "H167 1.10, H168 1.10, Si161 1.85, Ru99 2.32", "N183": "C182 1.48, C184 1.48, Si161 1.81, Ru94 2.31", "H191": "Ru79 1.87, Ru84 1.91, Ru80 1.91", "H192": "Ru99 1.71"}, "bader_charges_e": {"Ru79": 0.03, "Ru94": 0.09, "Ru95": -0.06, "Ru99": 0.06, "Ru100": -0.01, "C166": -0.95, "N183": -1.4, "H191": -0.3, "H192": -0.01}, "work_function_eV": 3.04, "dipole_e_Å": 1.84, "other_bonds_since_the_reactants": "Ru80–H191 and Ru84–H191 formed, and Ru95–H167 parted"}, {"state": "the path's end", "is": "a minimum", "energy_eV": -0.57, "lengths_Å": {"H192–C166": 1.1, "H191–H192": 3.76, "H191–Ru79": 1.89, "C166–Ru95": 3.81, "C166–Ru100": 3.84, "N183–Ru94": 2.44}, "bonded_neighbours_Å": {"Ru79": "H191 1.89, 9 Ru at 2.57 to 2.73", "Ru94": "N183 2.44, 9 Ru at 2.66 to 2.74", "Ru95": "9 Ru at 2.55 to 2.74", "Ru99": "9 Ru at 2.56 to 2.72", "Ru100": "9 Ru at 2.55 to 2.72", "C166": "H167 1.09, H168 1.10, H192 1.10, Si161 1.86", "N183": "C182 1.48, C184 1.48, Si161 1.82, Ru94 2.44", "H191": "Ru79 1.89, Ru80 1.89, Ru84 1.90", "H192": "C166 1.10"}, "bader_charges_e": {"Ru79": 0.0, "Ru94": 0.06, "Ru95": -0.09, "Ru99": -0.04, "Ru100": -0.05, "C166": -0.8, "N183": -1.4, "H191": -0.3, "H192": 0.01}, "work_function_eV": 3.05, "dipole_e_Å": 1.84, "other_bonds_since_the_reactants": "Ru80–H191 and Ru84–H191 formed, and Ru95–H167 parted"}, {"state": "the surface after the step", "is": "a minimum", "lengths_Å": {"H191–Ru79": 1.89}, "bonded_neighbours_Å": {"Ru79": "H191 1.89, 9 Ru at 2.58 to 2.73", "Ru94": "9 Ru at 2.58 to 2.70", "Ru95": "9 Ru at 2.57 to 2.70", "Ru99": "9 Ru at 2.57 to 2.70", "Ru100": "9 Ru at 2.56 to 2.75", "H191": "Ru79 1.89, Ru80 1.89, Ru84 1.90"}, "bader_charges_e": {"Ru79": 0.01, "Ru94": -0.08, "Ru95": -0.08, "Ru99": -0.07, "Ru100": -0.06, "H191": -0.3}, "work_function_eV": 3.46, "dipole_e_Å": 1.49, "other_bonds_since_the_reactants": "Ru80–H191 and Ru84–H191 formed"}, {"state": "the leaving gas", "is": "a molecule of SiC₈H₂₁N", "lengths_Å": {"H192–C166": 1.09}, "bonded_neighbours_Å": {"C166": "H167 1.09, H192 1.09, H168 1.09, Si161 1.87", "N183": "C182 1.44, C184 1.45, Si161 1.73", "H192": "C166 1.09"}, "bader_charges_e": {"C166": -0.72, "N183": -1.53, "H192": -0.01}, "homo_lumo_gap_eV": {"r²SCAN+rVV10": 4.64}}], "vibrations_at_its_top": {"method": "r²SCAN+rVV10, harmonic, with imaginary wavenumbers written as negative", "moving_atoms": "C8H22NSi", "zero_point_energy_less_the_reactants_eV": 0.06, "wavenumbers_per_cm": [3096, 3094, 3087, 3085, 3058, 3050, 3035, 3026, 3024, 3023, 3015, 3013, 3008, 2995, 2978, 2976, 2955, 2919, 2855, 2825, 1631, 1502, 1491, 1488, 1487, 1482, 1461, 1458, 1449, 1444, 1432, 1419, 1398, 1397, 1386, 1374, 1365, 1326, 1312, 1281, 1262, 1228, 1215, 1197, 1159, 1147, 1119, 1089, 1087, 1076, 1066, 1059, 1026, 1021, 1007, 909, 887, 871, 816, 781, 744, 728, 722, 720, 697, 682, 676, 608, 595, 493, 455, 447, 391, 382, 342, 328, 303, 286, 281, 264, 258, 255, 236, 217, 198, 186, 162, 150, 118, 88, 78, 73, 66, 59, 41, -858]}, "positions_Å": {"the saddle": "Ru79 4.00 0.80 12.33; Ru80 1.36 0.77 12.30; Ru84 2.70 3.12 12.31; Ru94 6.76 -3.92 12.40; Ru95 4.00 -3.91 12.28; Ru99 5.39 -1.58 12.39; Ru100 2.64 -1.58 12.28; Si161 6.36 -2.47 15.46; C162 5.74 -2.86 17.21; H163 4.77 -3.36 17.18; H164 6.42 -3.48 17.79; H165 5.60 -1.92 17.75; C166 4.94 -1.57 14.67; H167 4.01 -2.10 14.92; H168 4.89 -0.62 15.24; C169 7.77 0.43 19.08; C170 8.17 -0.60 18.03; C171 7.69 -0.25 16.62; C172 7.89 -1.40 15.61; H173 6.69 0.52 19.15; H174 8.17 1.42 18.84; H175 8.15 0.15 20.06; H176 7.79 -1.58 18.31; H177 9.26 -0.69 18.01; H178 8.21 0.65 16.27; H179 6.63 0.04 16.67; H180 8.13 -0.99 14.61; H181 8.77 -1.99 15.90; C182 8.03 -4.58 15.20; N183 6.73 -4.08 14.71; C184 5.71 -5.06 15.12; H185 8.06 -4.60 16.30; H186 8.85 -3.95 14.82; H187 8.20 -5.59 14.82; H188 5.78 -5.28 16.19; H189 5.88 -6.01 14.57; H190 4.70 -4.70 14.88; H191 2.69 1.56 13.41; H192 4.39 -0.84 13.58", "the surface after the step": "Ru79 4.03 0.75 12.32; Ru80 1.37 0.76 12.31; Ru84 2.69 3.12 12.32; Ru94 6.75 -3.90 12.31; Ru95 4.05 -3.89 12.31; Ru99 5.38 -1.57 12.30; Ru100 2.70 -1.58 12.30; H191 2.70 1.56 13.39"}, "notes_on_the_results": {"doubts": ["At the path's start H191–H192 parted already. No saddle was located for that, and one may lie higher.", "One of the potential's lowest adsorbed complexes reacted as DFT relaxed it, by this step or another, so there may be a way with no barrier."]}}], "notes_on_the_results": {"doubts": ["The layer is crowded, in that its weakest molecule gains 0.8 eV less than a lone one in r²SCAN+rVV10. Any one molecule's loss can relieve that, so a fast loss may only thin the layer.", "No bound state of the whole molecule was found."]}, "run_times": ["r²SCAN+rVV10 relaxation, with the learned potential PET-MAD choosing the steps, 9 runs (161 to 192 atoms): 315 to 2,361 s each on 16 vCPUs (AMD EPYC, Intel Xeon).", "r²SCAN+rVV10 single point, with a search for lower electronic states, 15 runs (161 to 192 atoms): 1,911 to 7,722 s each on 16 vCPUs (AMD EPYC, Intel Xeon).", "r²SCAN+rVV10 relaxation of a molecule in the DFT code, with the learned potential PET-MAD choosing the steps, 3 runs (2 to 31 atoms): 15 to 74 s each on 8 vCPUs (AMD EPYC, Intel Xeon).", "r²SCAN+rVV10 single point of a molecule in the DFT code, with a search for lower electronic states, 3 runs (2 to 31 atoms): 15 to 59 s each on 8 vCPUs (AMD EPYC, Intel Xeon).", "search for the step's paths with the learned potential PET-MAD and D3(BJ) (192 atoms): 7,638 s on 32 vCPUs (Intel Xeon).", "r²SCAN+rVV10 search for saddles and their ends in the DFT code, with the learned potential PET-MAD choosing the steps, 7 runs (192 atoms): 4,560 to 24,154 s each on 16 vCPUs (Intel Xeon).", "anneals by molecular dynamics, and relaxations with a learned potential, and not DFT, 2 runs (161 atoms): 24 to 55 s each on one shared H100.", "rev-vdW-DF2 single point of a molecule in the DFT code, with a search for lower electronic states, 3 runs (2 to 31 atoms): 9 to 40 s each on 8 vCPUs (AMD EPYC).", "optB88-vdW single point of a molecule in the DFT code, with a search for lower electronic states, 3 runs (2 to 31 atoms): 10 to 40 s each on 8 vCPUs (AMD EPYC).", "RPBE single point of a molecule in the DFT code, with a search for lower electronic states, 3 runs (2 to 31 atoms): 5 to 25 s each on 8 vCPUs (AMD EPYC).", "rev-vdW-DF2 single point, with a search for lower electronic states (190 atoms): 1,457 s on 16 vCPUs (Intel Xeon).", "optB88-vdW single point, with a search for lower electronic states (190 atoms): 2,924 s on 16 vCPUs (Intel Xeon).", "RPBE single point, with a search for lower electronic states (190 atoms): 1,089 s on 16 vCPUs (Intel Xeon).", "rev-vdW-DF2 single points on 4 structures in the DFT code, with a search for lower electronic states, 2 runs (192 atoms): 10,068 to 10,683 s each on 16 vCPUs (Intel Xeon).", "optB88-vdW single points on 4 structures in the DFT code, with a search for lower electronic states, 2 runs (192 atoms): 3,225 to 10,320 s each on 16 vCPUs (AMD EPYC, Intel Xeon).", "RPBE single points on 4 structures in the DFT code, with a search for lower electronic states, 2 runs (192 atoms): 6,339 to 9,288 s each on 16 vCPUs (Intel Xeon).", "r²SCAN+rVV10 force constants by finite differences in the DFT code, 10 runs (161 to 192 atoms): 798 to 15,744 s each on 16 vCPUs (AMD EPYC, Intel Xeon).", "r²SCAN+rVV10 force constants by finite differences in the DFT code, 2 runs (2 to 31 atoms): 29 to 1,577 s each on 8 vCPUs (AMD EPYC)."]}